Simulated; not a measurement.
{"material": "β-Al₀.₂₅Ga₁.₇₅O₃/β-AlIn₀.₂₅Ga₀.₇₅O₃ on β-Ga₂O₃(010)", "family": "junctions of β-Ga₂O₃'s alloys", "design": {"substrate": "beta-Ga2O3", "face": "010", "first": "beta-Al0.25Ga1.75O3", "second": "beta-AlIn0.25Ga0.75O3"}, "junction": "β-Al₀.₂₅Ga₁.₇₅O₃/β-AlIn₀.₂₅Ga₀.₇₅O₃ on β-Ga₂O₃(010)", "structure": "β-gallia", "substrate": "β-Ga₂O₃", "face": "(010)", "method": {"program": "dft", "version": "0.2.0 for most permittivities and relaxations of superlattices", "settings": "PAW at 520 eV. Each layer is relaxed in r²SCAN as a strained bulk crystal. Its band edges are those of a dielectric-dependent hybrid, which is PBE0 with its share of exact exchange set once to the inverse of the layer's electronic permittivity in r²SCAN. r²SCAN adds the shifts from a finer k-mesh and from spin–orbit coupling. The potentials at the atoms of an r²SCAN superlattice line up the two layers, whose middles are held while the interfaces relax, and the barriers are the mean of its two interfaces'."}, "check_against_measurements": {"summary": "The barrier for electrons was compared with 10 measured junctions of β-(Al,Ga)₂O₃ on β-Ga₂O₃ (Bhuiyan et al., 2020, 2021 and 2023; Wakabayashi et al., 2018), each a valence offset from photoemission plus measured gaps, with up to 52% Al, which was rounded to eighths. Its mean error was 0.07 eV in a value and 0.12 eV in a change between two junctions, but nine of the ten come from one laboratory and are uncertain by 0.15 to 0.2 eV, and four are on (100), which isn't offered here since its calculated value depends by up to 0.2 eV on where the alloy's cell is cut. The barrier for holes, on which the type of alignment rests, failed its check, and the face's effect, alloys with In or more Al, other substrates and the gaps are unchecked.", "properties": {"barrier for electrons": {"bar": "met", "least_change_taken_as_resolved": "0.2 eV"}}, "failed": {"barrier for holes": "an error in a change of 0.133 eV, against a bar of 0.06 and 0.125 for predicting no change"}}, "warnings": "An alloy is one small ordered cell, the interfaces are undoped, and the atoms don't vibrate. Whether a layer could be grown, or would relax its strain, separate or take another structure, is untested.", "definitions": "The barrier for electrons is the second layer's conduction edge less the first's, and that for holes is the first's valence edge less the second's. Of the four methods, the last is the result, and the only one that the check against measurements speaks of. The substrate only sets the lattice in the plane. Strain is positive under tension, against a lattice that in an alloy is interpolated linearly between calculated ones.", "barriers_from_the_first_layer_into_the_second_eV": {"r²SCAN": {"electrons": 0.336, "holes": -0.049}, "HSE06": {"electrons": 0.28, "holes": -0.026}, "dielectric-dependent hybrid": {"electrons": 0.361, "holes": 0.133}, "that hybrid with spin–orbit coupling": {"electrons": 0.361, "holes": 0.132}}, "calculated_alignment": "straddling (type I)", "layers": [{"material": "β-Al₀.₂₅Ga₁.₇₅O₃", "is_an_ordered_model_of_an_alloy": true, "strains_along_the_cell_vectors_in_the_plane_percent": [0.41, 0.46], "principal_strains_in_the_plane_percent": [0.41, 0.48], "strain_along_the_growth_percent": -0.43, "mean_bonds_A": {"Al–O": 1.945, "Ga–O": 1.997, "Ga–O in tetrahedra": 1.846}, "electronic_permittivity_r2scan": 3.67, "share_of_exact_exchange": 0.272, "orbitals_of_the_edges_r2scan": {"valence": {"O 2p": 0.985, "Ga 4p": 0.006, "Ga 3d": 0.006}, "conduction": {"O 2s": 0.312, "O 2p": 0.026, "Al 3s": 0.039, "Ga 4s": 0.607, "Ga 4p": 0.015}}, "gap_eV": {"r²SCAN": 3.154, "HSE06": 4.292, "dielectric-dependent hybrid": 5.239, "that hybrid with spin–orbit coupling": 5.24}, "structure_before_relaxing_A": {"symbols": ["O", "O", "O", "O", "O", "O", "O", "O", "O", "O", "O", "O", "Al", "Ga", "Ga", "Ga", "Ga", "Ga", "Ga", "Ga"], "cell": [[5.809, 0.0, 0.0], [-2.925066, 11.899769, 0.0], [0.0, 0.0, 3.014985]], "positions": [[0.156354, 1.963462, 0.0], [2.764431, 2.05866, 0.0], [0.04208, 5.902285, 0.0], [2.841854, 5.997484, 0.0], [0.119503, 9.841109, 0.0], [2.72758, 9.936307, 0.0], [4.304387, 0.047599, 1.507493], [1.582036, 3.891225, 1.507493], [4.190113, 3.986423, 1.507493], [-1.306179, 7.913346, 1.507493], [1.301898, 8.008545, 1.507493], [-1.420453, 11.85217, 1.507493], [2.990452, 4.045922, 0.0], [-0.106518, 7.853848, 0.0], [1.356015, 1.903963, 1.507493], [1.527919, 9.995806, 1.507493], [4.354899, 1.070979, 0.0], [-1.470965, 10.82879, 0.0], [-0.008432, 4.878905, 1.507493], [2.892366, 7.020864, 1.507493]]}, "structure_after_relaxing_A": {"symbols": ["O", "O", "O", "O", "O", "O", "O", "O", "O", "O", "O", "O", "Al", "Ga", "Ga", "Ga", "Ga", "Ga", "Ga", "Ga"], "cell": [[5.809, 0.0, 0.0], [-2.925066, 11.899769, 0.0], [0.0, 0.0, 3.009877]], "positions": [[0.160487, 1.993425, 0.0], [2.79136, 2.129432, 0.0], [0.03143, 5.880489, 0.0], [2.842587, 5.92308, 0.0], [0.115785, 9.829417, 0.0], [2.735962, 9.956781, 0.0], [4.311138, 0.058715, 1.504938], [1.615019, 3.909708, 1.504938], [4.132336, 4.01775, 1.504938], [-1.324289, 7.877501, 1.504938], [1.308981, 7.993755, 1.504938], [-1.411767, 11.883042, 1.504938], [2.973799, 4.062206, 0.0], [-0.103024, 7.811971, 0.0], [1.385064, 1.917858, 1.504938], [1.520453, 10.008525, 1.504938], [4.359147, 1.108296, 0.0], [-1.46156, 10.830242, 0.0], [-0.025392, 4.829126, 1.504938], [2.881826, 6.976373, 1.504938]]}}, {"material": "β-AlIn₀.₂₅Ga₀.₇₅O₃", "is_an_ordered_model_of_an_alloy": true, "strains_along_the_cell_vectors_in_the_plane_percent": [0.73, 0.34], "principal_strains_in_the_plane_percent": [0.07, 0.84], "strain_along_the_growth_percent": -0.52, "mean_bonds_A": {"In–O": 2.131, "Al–O": 1.952, "Ga–O in tetrahedra": 1.841, "Al–O in tetrahedra": 1.796}, "electronic_permittivity_r2scan": 3.4, "share_of_exact_exchange": 0.294, "orbitals_of_the_edges_r2scan": {"valence": {"O 2p": 0.98, "Al 3p": 0.007}, "conduction": {"O 2s": 0.285, "O 2p": 0.092, "In 5s": 0.166, "Al 3s": 0.137, "Al 3p": 0.008, "Ga 4s": 0.296, "Ga 4p": 0.013}}, "gap_eV": {"r²SCAN": 3.441, "HSE06": 4.546, "dielectric-dependent hybrid": 5.732, "that hybrid with spin–orbit coupling": 5.733}, "structure_before_relaxing_A": {"symbols": ["O", "O", "O", "O", "O", "O", "O", "O", "O", "O", "O", "O", "In", "Al", "Al", "Al", "Ga", "Al", "Ga", "Ga"], "cell": [[5.809, 0.0, 0.0], [-2.925066, 11.899769, 0.0], [0.0, 0.0, 3.012804]], "positions": [[0.156354, 1.963462, 0.0], [2.764431, 2.05866, 0.0], [0.04208, 5.902285, 0.0], [2.841854, 5.997484, 0.0], [0.119503, 9.841109, 0.0], [2.72758, 9.936307, 0.0], [4.304387, 0.047599, 1.506402], [1.582036, 3.891225, 1.506402], [4.190113, 3.986423, 1.506402], [-1.306179, 7.913346, 1.506402], [1.301898, 8.008545, 1.506402], [-1.420453, 11.85217, 1.506402], [2.990452, 4.045922, 0.0], [-0.106518, 7.853848, 0.0], [1.356015, 1.903963, 1.506402], [1.527919, 9.995806, 1.506402], [4.354899, 1.070979, 0.0], [-1.470965, 10.82879, 0.0], [-0.008432, 4.878905, 1.506402], [2.892366, 7.020864, 1.506402]]}, "structure_after_relaxing_A": {"symbols": ["O", "O", "O", "O", "O", "O", "O", "O", "O", "O", "O", "O", "In", "Al", "Al", "Al", "Ga", "Al", "Ga", "Ga"], "cell": [[5.809, 0.0, 0.0], [-2.925066, 11.899769, 0.0], [0.0, 0.0, 3.005435]], "positions": [[0.178785, 1.755214, -0.0], [2.671347, 1.874483, 0.0], [0.100165, 6.05882, -0.0], [2.87577, 6.191707, -0.0], [0.088729, 9.864299, 0.0], [2.702485, 9.982857, 0.0], [4.273405, -0.05353, 1.502718], [1.440109, 3.761839, 1.502718], [4.373211, 3.946846, 1.502718], [-1.20286, 7.980113, 1.502718], [1.291338, 8.136985, 1.502718], [-1.465114, 11.731685, 1.502718], [2.954364, 4.066224, 0.0], [-0.051966, 7.949889, -0.0], [1.311528, 1.721195, 1.502718], [1.49962, 10.028781, 1.502718], [4.322254, 0.987859, 0.0], [-1.497701, 10.780213, 0.0], [0.039388, 4.991616, 1.502718], [2.934486, 7.240595, 1.502718]]}}], "superlattice": {"thicknesses_A": {"β-Al₀.₂₅Ga₁.₇₅O₃": 10.5, "β-AlIn₀.₂₅Ga₀.₇₅O₃": 10.5}, "atoms_held": [2, 5, 9, 12, 16, 19, 22, 25, 29, 32, 36, 39, 44, 47, 50, 53, 58, 61, 64, 67, 71, 74, 78, 81, 85, 88, 93, 96, 100, 103, 107, 110, 113, 116, 121, 124, 127, 130, 135, 138], "structure_before_relaxing_A": {"symbols": ["O", "O", "O", "O", "O", "O", "O", "O", "O", "O", "O", "O", "O", "O", "O", "O", "O", "O", "O", "O", "O", "O", "O", "O", "O", "O", "O", "O", "O", "O", "O", "O", "O", "O", "O", "O", "O", "O", "O", "O", "O", "O", "Al", "Al", "Al", "Al", "Ga", "Ga", "Ga", "Ga", "Ga", "Ga", "Ga", "Ga", "Ga", "Ga", "Ga", "Ga", "Ga", "Ga", "Ga", "Ga", "Ga", "Ga", "Ga", "Ga", "Ga", "Ga", "Ga", "Ga", "O", "O", "O", "O", "O", "O", "O", "O", "O", "O", "O", "O", "O", "O", "O", "O", "O", "O", "O", "O", "O", "O", "O", "O", "O", "O", "O", "O", "O", "O", "O", "O", "O", "O", "O", "O", "O", "O", "O", "O", "O", "O", "In", "In", "In", "Al", "Al", "Al", "Al", "Al", "Al", "Al", "Al", "Al", "Al", "Al", "Ga", "Ga", "Ga", "Al", "Al", "Al", "Al", "Ga", "Ga", "Ga", "Ga", "Ga", "Ga", "Ga"], "cell": [[5.809, 0.0, 0.0], [-2.925066, 11.899769, 0.0], [0.0, 0.0, 21.053592]], "positions": [[0.160487, 1.993425, 0.0], [0.160487, 1.993425, 3.009877], [0.160487, 1.993425, 6.019754], [0.160487, 1.993425, 9.029631], [2.79136, 2.129432, 3.009877], [2.79136, 2.129432, 6.019754], [2.79136, 2.129432, 9.029631], [0.03143, 5.880489, 0.0], [0.03143, 5.880489, 3.009877], [0.03143, 5.880489, 6.019754], [0.03143, 5.880489, 9.029631], [2.842587, 5.92308, 3.009877], [2.842587, 5.92308, 6.019754], [2.842587, 5.92308, 9.029631], [0.115785, 9.829417, 0.0], [0.115785, 9.829417, 3.009877], [0.115785, 9.829417, 6.019754], [0.115785, 9.829417, 9.029631], [2.735962, 9.956781, 3.009877], [2.735962, 9.956781, 6.019754], [2.735962, 9.956781, 9.029631], [4.311138, 0.058715, 1.504938], [4.311138, 0.058715, 4.514815], [4.311138, 0.058715, 7.524692], [1.615019, 3.909708, 1.504938], [1.615019, 3.909708, 4.514815], [1.615019, 3.909708, 7.524692], [1.615019, 3.909708, 10.534569], [4.132336, 4.01775, 1.504938], [4.132336, 4.01775, 4.514815], [4.132336, 4.01775, 7.524692], [-1.324289, 7.877501, 1.504938], [-1.324289, 7.877501, 4.514815], [-1.324289, 7.877501, 7.524692], [-1.324289, 7.877501, 10.534569], [1.308981, 7.993755, 1.504938], [1.308981, 7.993755, 4.514815], [1.308981, 7.993755, 7.524692], [-1.411767, 11.883042, 1.504938], [-1.411767, 11.883042, 4.514815], [-1.411767, 11.883042, 7.524692], [-1.411767, 11.883042, 10.534569], [2.973799, 4.062206, 0.0], [2.973799, 4.062206, 3.009877], [2.973799, 4.062206, 6.019754], [2.973799, 4.062206, 9.029631], [-0.103024, 7.811971, 3.009877], [-0.103024, 7.811971, 6.019754], [-0.103024, 7.811971, 9.029631], [1.385064, 1.917858, 1.504938], [1.385064, 1.917858, 4.514815], [1.385064, 1.917858, 7.524692], [1.520453, 10.008525, 1.504938], [1.520453, 10.008525, 4.514815], [1.520453, 10.008525, 7.524692], [1.520453, 10.008525, 10.534569], [4.359147, 1.108296, 0.0], [4.359147, 1.108296, 3.009877], [4.359147, 1.108296, 6.019754], [4.359147, 1.108296, 9.029631], [-1.46156, 10.830242, 3.009877], [-1.46156, 10.830242, 6.019754], [-1.46156, 10.830242, 9.029631], [-0.025392, 4.829126, 1.504938], [-0.025392, 4.829126, 4.514815], [-0.025392, 4.829126, 7.524692], [2.881826, 6.976373, 1.504938], [2.881826, 6.976373, 4.514815], [2.881826, 6.976373, 7.524692], [2.881826, 6.976373, 10.534569], [0.178785, 1.755214, 12.037287], [0.178785, 1.755214, 15.042722], [0.178785, 1.755214, 18.048157], [2.671347, 1.874483, 12.037287], [2.671347, 1.874483, 15.042722], [2.671347, 1.874483, 18.048157], [2.671347, 1.874483, -0.0], [0.100165, 6.05882, 12.037287], [0.100165, 6.05882, 15.042722], [0.100165, 6.05882, 18.048157], [2.87577, 6.191707, 12.037287], [2.87577, 6.191707, 15.042722], [2.87577, 6.191707, 18.048157], [2.87577, 6.191707, -0.0], [0.088729, 9.864299, 12.037287], [0.088729, 9.864299, 15.042722], [0.088729, 9.864299, 18.048157], [2.702485, 9.982857, 12.037287], [2.702485, 9.982857, 15.042722], [2.702485, 9.982857, 18.048157], [2.702485, 9.982857, -0.0], [1.348339, 11.846239, 10.53457], [1.348339, 11.846239, 13.540005], [1.348339, 11.846239, 16.54544], [1.348339, 11.846239, 19.550875], [1.440109, 3.761839, 13.540005], [1.440109, 3.761839, 16.54544], [1.440109, 3.761839, 19.550875], [4.373211, 3.946846, 10.53457], [4.373211, 3.946846, 13.540005], [4.373211, 3.946846, 16.54544], [4.373211, 3.946846, 19.550875], [-1.20286, 7.980113, 13.540005], [-1.20286, 7.980113, 16.54544], [-1.20286, 7.980113, 19.550875], [1.291338, 8.136985, 10.53457], [1.291338, 8.136985, 13.540005], [1.291338, 8.136985, 16.54544], [1.291338, 8.136985, 19.550875], [-1.465114, 11.731685, 13.540005], [-1.465114, 11.731685, 16.54544], [-1.465114, 11.731685, 19.550875], [2.954364, 4.066224, 12.037287], [2.954364, 4.066224, 15.042722], [2.954364, 4.066224, 18.048157], [-0.051966, 7.949889, 12.037287], [-0.051966, 7.949889, 15.042722], [-0.051966, 7.949889, 18.048157], [-0.051966, 7.949889, -0.0], [1.311528, 1.721195, 10.53457], [1.311528, 1.721195, 13.540005], [1.311528, 1.721195, 16.54544], [1.311528, 1.721195, 19.550875], [1.49962, 10.028781, 13.540005], [1.49962, 10.028781, 16.54544], [1.49962, 10.028781, 19.550875], [4.322254, 0.987859, 12.037287], [4.322254, 0.987859, 15.042722], [4.322254, 0.987859, 18.048157], [-1.497701, 10.780213, 12.037287], [-1.497701, 10.780213, 15.042722], [-1.497701, 10.780213, 18.048157], [-1.497701, 10.780213, -0.0], [0.039388, 4.991616, 10.53457], [0.039388, 4.991616, 13.540005], [0.039388, 4.991616, 16.54544], [0.039388, 4.991616, 19.550875], [2.934486, 7.240595, 13.540005], [2.934486, 7.240595, 16.54544], [2.934486, 7.240595, 19.550875]]}, "structure_after_relaxing_A": {"symbols": ["O", "O", "O", "O", "O", "O", "O", "O", "O", "O", "O", "O", "O", "O", "O", "O", "O", "O", "O", "O", "O", "O", "O", "O", "O", "O", "O", "O", "O", "O", "O", "O", "O", "O", "O", "O", "O", "O", "O", "O", "O", "O", "Al", "Al", "Al", "Al", "Ga", "Ga", "Ga", "Ga", "Ga", "Ga", "Ga", "Ga", "Ga", "Ga", "Ga", "Ga", "Ga", "Ga", "Ga", "Ga", "Ga", "Ga", "Ga", "Ga", "Ga", "Ga", "Ga", "Ga", "O", "O", "O", "O", "O", "O", "O", "O", "O", "O", "O", "O", "O", "O", "O", "O", "O", "O", "O", "O", "O", "O", "O", "O", "O", "O", "O", "O", "O", "O", "O", "O", "O", "O", "O", "O", "O", "O", "O", "O", "O", "O", "In", "In", "In", "Al", "Al", "Al", "Al", "Al", "Al", "Al", "Al", "Al", "Al", "Al", "Ga", "Ga", "Ga", "Al", "Al", "Al", "Al", "Ga", "Ga", "Ga", "Ga", "Ga", "Ga", "Ga"], "cell": [[5.809, 0.0, 0.0], [-2.925066, 11.899769, 0.0], [0.0, 0.0, 21.053592]], "positions": [[0.186607, 1.858801, -0.068707], [0.17368, 1.956148, 2.985502], [0.160487, 1.993425, 6.019754], [0.202803, 1.871406, 9.089934], [2.785577, 2.121386, 2.990942], [2.79136, 2.129432, 6.019754], [2.76483, 2.081229, 9.069393], [0.057607, 6.008561, 0.03138], [0.03266, 5.897251, 3.014604], [0.03143, 5.880489, 6.019754], [0.059833, 5.944151, 8.99584], [2.837946, 5.939704, 2.993693], [2.842587, 5.92308, 6.019754], [2.841338, 5.948966, 9.054674], [0.061231, 9.827066, -0.041066], [0.113461, 9.82622, 3.005288], [0.115785, 9.829417, 6.019754], [0.11602, 9.841609, 9.021724], [2.73118, 9.955501, 2.993136], [2.735962, 9.956781, 6.019754], [2.73831, 9.933694, 9.048779], [4.292178, 0.048234, 1.505627], [4.311138, 0.058715, 4.514815], [4.316541, 0.05933, 7.520847], [1.59687, 3.901037, 1.497859], [1.615019, 3.909708, 4.514815], [1.606604, 3.90029, 7.523615], [1.52814, 3.810861, 10.396382], [4.132759, 4.03336, 1.533136], [4.132336, 4.01775, 4.514815], [4.131416, 4.014808, 7.49619], [-1.302196, 7.888287, 1.442315], [-1.324289, 7.877501, 4.514815], [-1.332663, 7.88538, 7.522525], [-1.27221, 7.927771, 10.582834], [1.298556, 8.021211, 1.435078], [1.308981, 7.993755, 4.514815], [1.309552, 8.00471, 7.523919], [-1.422876, 11.802188, 1.419826], [-1.411767, 11.883042, 4.514815], [-1.409292, 11.863943, 7.535515], [-1.44069, 11.826178, 10.611626], [2.949117, 4.051359, 0.066078], [2.966875, 4.063337, 3.016097], [2.973799, 4.062206, 6.019754], [2.952268, 4.043735, 8.963152], [-0.115764, 7.832394, 2.991842], [-0.103024, 7.811971, 6.019754], [-0.109312, 7.862859, 9.029246], [1.37438, 1.860211, 1.463321], [1.385064, 1.917858, 4.514815], [1.374553, 1.887458, 7.546062], [1.530212, 10.015922, 1.46186], [1.520453, 10.008525, 4.514815], [1.524596, 10.014165, 7.531294], [1.526443, 10.019776, 10.572674], [4.343322, 1.065896, -0.021272], [4.354927, 1.100257, 3.005065], [4.359147, 1.108296, 6.019754], [4.352599, 1.097075, 9.035345], [-1.463606, 10.834726, 2.987225], [-1.46156, 10.830242, 6.019754], [-1.468678, 10.834177, 9.063094], [-0.02961, 4.876069, 1.490035], [-0.025392, 4.829126, 4.514815], [-0.031594, 4.843772, 7.52718], [2.886474, 7.001657, 1.486866], [2.881826, 6.976373, 4.514815], [2.875377, 6.982341, 7.525081], [2.902895, 7.095133, 10.510105], [0.186214, 1.841155, 12.042799], [0.178785, 1.755214, 15.042722], [0.178371, 1.801746, 18.052077], [2.689063, 1.907513, 12.045694], [2.671347, 1.874483, 15.042722], [2.682895, 1.892483, 18.044553], [2.762766, 2.074523, -0.048246], [0.057629, 5.985216, 12.00291], [0.100165, 6.05882, 15.042722], [0.06545, 6.003975, 18.08493], [2.848845, 6.153242, 12.071637], [2.87577, 6.191707, 15.042722], [2.854566, 6.170241, 18.024609], [2.831087, 5.951553, -0.029094], [0.067987, 9.846233, 12.072869], [0.088729, 9.864299, 15.042722], [0.078742, 9.849087, 18.07034], [2.737804, 9.997236, 12.111784], [2.702485, 9.982857, 15.042722], [2.696415, 10.004282, 18.043115], [2.730208, 10.002993, -0.080143], [1.360339, 11.921962, 10.517243], [1.351305, 11.855884, 13.53071], [1.348339, 11.846239, 16.54544], [1.341096, 11.8608, 19.566003], [1.460144, 3.765959, 13.521922], [1.440109, 3.761839, 16.54544], [1.52007, 3.814598, 19.683142], [4.243516, 3.987175, 10.306304], [4.368937, 3.935046, 13.516682], [4.373211, 3.946846, 16.54544], [4.24252, 4.005289, 19.771252], [-1.199968, 7.953236, 13.546189], [-1.20286, 7.980113, 16.54544], [-1.238312, 7.909416, 19.5568], [1.289585, 8.04457, 10.591477], [1.285821, 8.126151, 13.545664], [1.291338, 8.136985, 16.54544], [1.291642, 8.091494, 19.551804], [-1.455839, 11.763609, 13.560773], [-1.465114, 11.731685, 16.54544], [-1.440908, 11.785929, 19.533151], [2.985362, 4.068057, 11.972844], [2.954364, 4.066224, 15.042722], [2.978122, 4.06826, 18.103769], [-0.06727, 7.900166, 12.043783], [-0.051966, 7.949889, 15.042722], [-0.067898, 7.912345, 18.066251], [-0.081635, 7.883869, -0.007789], [1.360522, 1.817373, 10.559435], [1.323169, 1.756725, 13.552734], [1.311528, 1.721195, 16.54544], [1.356367, 1.79303, 19.533552], [1.49404, 10.026191, 13.558051], [1.49962, 10.028781, 16.54544], [1.490688, 10.013291, 19.530198], [4.348364, 1.023776, 12.045197], [4.322254, 0.987859, 15.042722], [4.335665, 0.986701, 18.052669], [-1.478041, 10.808782, 12.072245], [-1.497701, 10.780213, 15.042722], [-1.497506, 10.790478, 18.051785], [-1.480792, 10.799177, -0.046931], [0.010085, 4.899964, 10.494994], [0.044272, 4.974398, 13.542991], [0.039388, 4.991616, 16.54544], [0.011176, 4.926464, 19.604336], [2.93013, 7.234878, 13.541494], [2.934486, 7.240595, 16.54544], [2.909123, 7.120375, 19.586671]]}}, "run_times": ["r²SCAN relaxation of a strained layer in the DFT code (20 atoms): 64 s on 16 vCPUs (AMD EPYC).", "r²SCAN bands and permittivity of a strained layer in the DFT code (20 atoms): 416 s on 16 vCPUs (AMD EPYC).", "r²SCAN, HSE06, dielectric-dependent hybrid and spin–orbit levels of a strained layer in the DFT code (20 atoms): 196 s on 16 vCPUs (Intel Xeon).", "r²SCAN relaxation of a strained layer in the DFT code (20 atoms): 32 s on 16 vCPUs (AMD EPYC).", "r²SCAN bands and permittivity of a strained layer in the DFT code (20 atoms): 92 s on 16 vCPUs (AMD EPYC).", "r²SCAN, HSE06, dielectric-dependent hybrid and spin–orbit levels of a strained layer in the DFT code (20 atoms): 115 s on 16 vCPUs (Intel Xeon).", "r²SCAN relaxation of the superlattice (140 atoms): 84 s on 16 vCPUs (AMD EPYC)."]}